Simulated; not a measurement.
{"formula": "MgTe", "space_group": "P6_3mc", "property": "relaxed structure and ground state", "method": {"name": "rev-vdW-DF2", "program": "VASP 6.6.1", "in_general": "The crystal is relaxed with density functional theory in VASP, a plane-wave PAW code, using rev-vdW-DF2, a nonlocal van der Waals functional, with spin. DFT starts from a learned potential's guess (PET-MAD or PET-OMat) where that lies near the starting structure, and from the starting structure too where the guess goes far. A few collinear magnetic orders are tried wherever a moment survives, and the relaxation keeps the starting symmetry unless such an order lowers it. All this is at 0 K, for perfectly ordered crystals, without zero-point energy, spin–orbit coupling or a Hubbard U. VASP gives the energies, forces and stresses, and our own optimiser moves the atoms and the cell, with the stress corrected for the finite cutoff.", "caveats": ["Spin–orbit coupling, which is left out, may narrow this gap. In our tests on 257 tellurides, pooled over methods from PBE and r²SCAN to hybrids and G₀W₀, it took 0.2 eV off the gap in the median, and up to 0.6."]}, "structure": {"cell": {"a": 4.591, "c": 7.455}, "sites": [["Mg", "2b", "1/3", "2/3", 0], ["Te", "2b", "1/3", "2/3", 0.3767]], "relaxed_in": "rev-vdW-DF2", "starting_structure": "a measured one from the Crystallography Open Database", "before_relaxation": {"space_group": "P6_3mc", "cell": {"a": 4.54, "c": 7.395}, "sites": [["Mg", "2b", "1/3", "2/3", 0], ["Te", "2b", "1/3", "2/3", 0.37]]}}, "values": {"volume_Å3_per_atom": 34.02, "density_g_per_cm3": 3.71, "formation_energy_eV_per_atom": -0.879, "band_gap_eV": 2.35, "least_direct_gap_eV": 2.35, "magnetic_order": "none"}, "measured": ["Measured at an unlisted temperature: a = 4.540 Å and c = 7.395 Å (Klemm and Wahl, Zeitschrift für anorganische und allgemeine Chemie 266, 289, 1951; COD 1538744). The relaxed volume is 3.1% larger. In the measured cell, the relaxed fractional coordinates put every atom within 0.03 Å of its measured place."], "notes_on_the_results": {"notes": ["Relaxed MgTe: space group P6_3mc, 4 atoms in the primitive cell, 34.02 Å³ per atom, 3.71 g/cm³", "Neighbours: Mg has 4 Te at 2.81 Å [MgTe₄ tetrahedron]. Te has 4 Mg at 2.81 Å.", "Formation energy: −0.879 eV per atom, from hcp Mg (space group P6_3/mmc) and trigonal Te (space group P3_121).", "Magnetism: no moments survive from a start with parallel spins.", "Band gap (rev-vdW-DF2): 2.35 eV, direct, at Γ. Spin–orbit coupling, which is left out, may narrow this gap. In our tests on 257 tellurides, pooled over methods from PBE and r²SCAN to hybrids and G₀W₀, it took 0.2 eV off the gap in the median, and up to 0.6."]}, "run_times": {"this_calculation": ["VASP, rev-vdW-DF2 single point, 2 runs (4 atoms): 25 s (196 k-points) and 26 s (48 k-points, spin-polarised, light settings) on 16 vCPUs (AMD EPYC).", "The learned potential PET-OMat, finite-difference Hessian to precondition DFT's relaxation (4 atoms): 9 s on 4 vCPUs (Intel Xeon).", "VASP, rev-vdW-DF2 relaxation (4 atoms, 48 k-points, 3 steps): 39 s on 16 vCPUs (AMD EPYC).", "VASP, rev-vdW-DF2 single point with band energies (4 atoms, 75 k-points, bands at 63 k-points): 30 s on 16 vCPUs (AMD EPYC).", "Together these used 33 vCPU-minutes."]}}